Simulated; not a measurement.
{"formula": "TaPt3Zn2", "space_group": "P4/mmm", "property": "relaxed structure and formation energy", "method": {"name": "r²SCAN", "program": "our DFT code", "known_error": "On alloys and other crystals with few anions or none in our tests, it missed measured formation enthalpies by 0.05 eV per atom and volumes by 1.5% on average. Its competing phases and elements may have used any of our builds. Put on one zero, their energies agreed within 0.13 meV per atom in nine of ten, but about one magnetic run in fifty ended in another state."}, "notes": ["A learned potential took the relaxation's first steps, and DFT finished it. No distortion of lower symmetry was looked for, except any that an order of spins or orbitals brings, so the crystal may be unstable against one.", "The values with spin–orbit coupling rest on a further run, with no atom moved. All the others leave it out. In our tests on six compounds, our DFT code and VASP differed by 0.01 eV per atom on average in the coupling's effect on the formation energy.", "The hull is built from a list of measured and predicted phases of these elements, in the same method. Most of those were relaxed by a learned potential and then loosely by DFT, which in a few left the potential's cell as it was.", "In our tests the cohesive energies of 22 transition metals missed by 0.4 eV per atom on average, and a compound carries its elements' errors in proportion.", "The states at the Fermi level are averaged over about 0.1 eV.", "A label such as Pt1 counts that element's sites, in the structure's order.", "The formation energy is relative to bcc Ta, fcc Pt and hcp Zn.", "Our list of phases has no other structure of this formula, so none was compared."], "values": {"formation_energy_eV_per_atom": -0.663, "energy_above_hull_meV_per_atom": 11, "cohesive_energy_eV_per_atom": 5.32, "band_gap_eV": 0.0, "states_at_fermi_level_per_eV_per_atom": 0.34, "unenhanced_sommerfeld_coefficient_mJ_per_K2_per_mol_of_atoms": 0.79, "density_g_per_cm3": 16.73, "volume_Å3_per_atom": 14.84, "magnetic_order": "none", "formation_energy_with_spin_orbit_eV_per_atom": -0.64, "band_gap_with_spin_orbit_eV": 0.0, "states_at_fermi_level_with_spin_orbit_per_eV_per_atom": 0.35, "dimensions_of_bonding": 3, "is_polar": false, "nearest_neighbours_Å": {"Pt–Zn": 2.65, "Ta–Pt": 2.81}, "neighbours": {"Ta": "8 Pt at 2.81 Å and 4 Ta at 2.85 Å [cuboctahedron]", "Pt1": "8 Zn at 2.65 Å and 4 Pt at 2.85 Å [cuboctahedron]", "Pt2": "4 Zn at 2.71 Å, 4 Ta at 2.81 Å and 4 Pt at 2.85 Å [cuboctahedron]", "Zn": "8 Pt (4 at 2.65 and 4 at 2.71 Å) and 4 Zn at 2.85 Å [cuboctahedron]"}, "shortest_distances_of_other_pairs_Å": {"Ta–Zn": 3.76}, "lowest_mixture_of_other_formulas": [{"formula": "TaPt2Zn", "space_group": "P4/mmm", "share_of_atoms": 0.667, "formation_energy_eV_per_atom": -0.695, "structure_is_from": "Alexandria"}, {"formula": "PtZn", "space_group": "P4/mmm", "share_of_atoms": 0.333, "formation_energy_eV_per_atom": -0.632, "structure_is_from": "the Materials Project"}], "energy_above_that_mixture_meV_per_atom": 11}, "structure": {"cell": {"a": 2.847, "c": 10.985}, "sites": [["Ta", "1a", 0, 0, 0], ["Pt", "1d", 0.5, 0.5, 0.5], ["Pt", "2h", 0.5, 0.5, 0.1779], ["Zn", "2g", 0, 0, 0.3426]], "relaxed_in": "r²SCAN", "before_relaxation": {"source": "a calculated one from the Alexandria database", "space_group": "P4/mmm", "cell": {"a": 2.881, "c": 11.032}, "sites": [["Ta", "1a", 0, 0, 0], ["Pt", "1d", 0.5, 0.5, 0.5], ["Pt", "2h", 0.5, 0.5, 0.1759], ["Zn", "2g", 0, 0, 0.3417]]}}, "notes_on_the_results": {"notes": ["The relaxed crystal is itself among the listed phases, one from Alexandria.", "No lower state came from starting with parallel or opposed spins."]}, "run_times": {"relaxation_and_ground_state": ["The learned potential PET-MAD, first guess at the structure, which DFT may not use (6 atoms): 20 s on 4 vCPUs (AMD EPYC).", "Our DFT code, r²SCAN single point, 11 runs: from 6 s (6 atoms, 392 k-points, light settings) to 21 s (12 atoms, 200 k-points, spin-polarised, light settings) on 4 vCPUs (AMD EPYC), summing to 2.1 min.", "Our DFT code, r²SCAN relaxation (6 atoms, 486 k-points, 6 steps): 15 s on 4 vCPUs (AMD EPYC).", "Our DFT code, r²SCAN relaxation (6 atoms, 972 k-points, 4 steps): 9 s on 16 vCPUs (AMD EPYC).", "Our DFT code, r²SCAN single point with band energies (6 atoms, 484 k-points, bands at 241 k-points): 9 s on 4 vCPUs (AMD EPYC).", "Our DFT code, r²SCAN single point with density of states (6 atoms, 200 k-points, 1,600-point k-mesh for the density of states): 16 s on 4 vCPUs (AMD EPYC).", "Our DFT code, r²SCAN+SOC single point with density of states (6 atoms, 200 k-points, 1,600-point k-mesh for the density of states): 17 s on 16 vCPUs (AMD EPYC).", "Together these used 19 vCPU-minutes."]}}